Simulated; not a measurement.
{"series": "A molecule breaks one of a surface atom's bonds (the etchant: HF; the proton's relay: H₂O; the surface: amorphous SiO₂ with 4.1 F per nm²; the site: 2; the atom's end groups at first: F₂; the kind of bond: one to the solid; the earlier steps' gas: HF)", "what_changes": "the number of earlier steps on that atom", "about": "These values are gathered from the members' own records, and the series may have further members that aren't given here. A pair of members is compared in the methods that have both. The methods disagree on it if two put it in opposite orders, each by more than any stated margin, and it's otherwise too close to tell if one is within that margin. Signs are counted likewise. A percentage is null where the mean size is within the margin. Agreement between methods doesn't show that they're right.", "quantities": [{"quantity": "the barrier from the lowest earlier minimum on the surface to the saddle, in eV", "methods_and_checks": ["Plane-wave PAW DFT on slabs in VASP 6.6.1, with no zero-point terms. A learned potential proposed the structures, r²SCAN+rVV10 converged them, and any other method is a single point on those. Where 17 saddles from the same search were set against experiments, mostly for small molecules on silicon and metals, r²SCAN+rVV10's energy from the gas was off by 0.38 eV on average (70% of their mean size), and too low in 16. Against seven measured activation energies of eliminations from silanes, halodisilanes and germanes in the gas, r²SCAN+rVV10 with zero-point terms was off by 0.18 eV on average (8%), and missed our mark on the changes between like reactions (0.28 eV off, or about 100% of their mean size). On those molecules ωB97M-V (7%) and CCSD(T) (5%) met our marks. The highest step of one atom's removal didn't predict the measured activation energies of eight whole etches of Si and SiO₂, and missed our mark. Three of those, all by halogens or their atoms, had a stage for which no path to a stable product was found, and the other five were off by 0.8 eV on average (about 80%). These checks, and any counts of repeated searches, are from calculations in our DFT code, another code. The quickest 26 of 28 steps that were searched afresh in both codes had the same sort of outcome, though in one a search found only a part of the path. Their r²SCAN+rVV10 barriers and other energies differed by a mean 0.018 eV (under 2%), and by at most 0.05 eV but for two reaction energies (0.13 and 0.28 eV), whose searches probably found different products. The other 2 weren't compared. RPBE has no dispersion term, so can put a state that dispersion binds, as it does a large adsorbed molecule, far too high. The methods' agreement is therefore also counted without it. A value “on a cluster” is a hybrid's on the slab, corrected to the named method on a cluster that is cut from it, and so isn't independent of that hybrid's."], "members": [{"member": "0, (*O)₂SiF₂, bond to *O (a back bond)", "note": "Its own record lists a doubt.", "r²SCAN+rVV10": 0.4, "CCSD(T) on a cluster": 0.49, "HSE06-D3(BJ)": 0.42, "rev-vdW-DF2": 0.38, "RPBE": 0.35, "ωB97M-V on a cluster": 0.37}, {"member": "1, (*O)SiF₃, bond to *O (a back bond)", "note": "Its own record lists a doubt. Its saddle is very loose, or another motion's.", "r²SCAN+rVV10": 0.55, "CCSD(T) on a cluster": 0.61, "HSE06-D3(BJ)": 0.56, "rev-vdW-DF2": 0.48, "RPBE": 0.5, "ωB97M-V on a cluster": 0.54}], "agreement": {"margin": 0.03, "all methods but CCSD(T) on a cluster and RPBE and ωB97M-V on a cluster": {"on_each_member's_sign": {"agree": 2, "disagree": 0}, "on_each_pair's_order": {"agree": 1, "disagree": 0}}, "all methods": {"on_each_member's_sign": {"agree": 2, "disagree": 0}, "on_each_pair's_order": {"agree": 1, "disagree": 0}}, "HSE06-D3(BJ) against r²SCAN+rVV10": {"on_each_member's_sign": {"agree": 2, "disagree": 0}, "on_each_pair's_order": {"agree": 1, "disagree": 0}, "mean_difference": 0.015, "mean_absolute_difference_as_percent_of_the_mean_size": 3.2, "mean_absolute_difference_in_changes_between_members_as_percent_of_their_mean_size": 6.7}, "rev-vdW-DF2 against r²SCAN+rVV10": {"on_each_member's_sign": {"agree": 2, "disagree": 0}, "on_each_pair's_order": {"agree": 1, "disagree": 0}, "mean_difference": -0.045, "mean_absolute_difference_as_percent_of_the_mean_size": 9.5, "mean_absolute_difference_in_changes_between_members_as_percent_of_their_mean_size": 33.3}, "CCSD(T) on a cluster against r²SCAN+rVV10": {"on_each_member's_sign": {"agree": 2, "disagree": 0}, "on_each_pair's_order": {"agree": 1, "disagree": 0}, "mean_difference": 0.075, "mean_absolute_difference_as_percent_of_the_mean_size": 15.8, "mean_absolute_difference_in_changes_between_members_as_percent_of_their_mean_size": 20.0}, "RPBE against r²SCAN+rVV10": {"on_each_member's_sign": {"agree": 2, "disagree": 0}, "on_each_pair's_order": {"agree": 1, "disagree": 0}, "mean_difference": -0.05, "mean_absolute_difference_as_percent_of_the_mean_size": 10.5, "mean_absolute_difference_in_changes_between_members_as_percent_of_their_mean_size": 0.0}, "ωB97M-V on a cluster against r²SCAN+rVV10": {"on_each_member's_sign": {"agree": 2, "disagree": 0}, "on_each_pair's_order": {"agree": 1, "disagree": 0}, "mean_difference": -0.02, "mean_absolute_difference_as_percent_of_the_mean_size": 4.2, "mean_absolute_difference_in_changes_between_members_as_percent_of_their_mean_size": 13.3}}}, {"quantity": "the largest rise on the whole way from the reactants to the products, any desorption included, in eV", "methods_and_checks": ["Plane-wave PAW DFT on slabs in VASP 6.6.1, with no zero-point terms. A learned potential proposed the structures, r²SCAN+rVV10 converged them, and any other method is a single point on those. Where 17 saddles from the same search were set against experiments, mostly for small molecules on silicon and metals, r²SCAN+rVV10's energy from the gas was off by 0.38 eV on average (70% of their mean size), and too low in 16. Against seven measured activation energies of eliminations from silanes, halodisilanes and germanes in the gas, r²SCAN+rVV10 with zero-point terms was off by 0.18 eV on average (8%), and missed our mark on the changes between like reactions (0.28 eV off, or about 100% of their mean size). On those molecules ωB97M-V (7%) and CCSD(T) (5%) met our marks. The highest step of one atom's removal didn't predict the measured activation energies of eight whole etches of Si and SiO₂, and missed our mark. Three of those, all by halogens or their atoms, had a stage for which no path to a stable product was found, and the other five were off by 0.8 eV on average (about 80%). These checks, and any counts of repeated searches, are from calculations in our DFT code, another code. The quickest 26 of 28 steps that were searched afresh in both codes had the same sort of outcome, though in one a search found only a part of the path. Their r²SCAN+rVV10 barriers and other energies differed by a mean 0.018 eV (under 2%), and by at most 0.05 eV but for two reaction energies (0.13 and 0.28 eV), whose searches probably found different products. The other 2 weren't compared. RPBE has no dispersion term, so can put a state that dispersion binds, as it does a large adsorbed molecule, far too high. The methods' agreement is therefore also counted without it. A value “on a cluster” is a hybrid's on the slab, corrected to the named method on a cluster that is cut from it, and so isn't independent of that hybrid's."], "members": [{"member": "0, (*O)₂SiF₂, bond to *O (a back bond)", "note": "Its own record lists a doubt. It includes the relay's own desorption.", "r²SCAN+rVV10": 0.76, "CCSD(T) on a cluster": 0.54, "HSE06-D3(BJ)": 0.62, "rev-vdW-DF2": 0.67, "RPBE": 0.35, "ωB97M-V on a cluster": 0.55}, {"member": "1, (*O)SiF₃, bond to *O (a back bond)", "note": "Its own record lists a doubt. It includes the relay's own desorption.", "r²SCAN+rVV10": 1.05, "CCSD(T) on a cluster": 0.91, "HSE06-D3(BJ)": 0.95, "rev-vdW-DF2": 0.88, "RPBE": 0.5, "ωB97M-V on a cluster": 0.95}], "agreement": {"margin": 0.03, "all methods but CCSD(T) on a cluster and RPBE and ωB97M-V on a cluster": {"on_each_member's_sign": {"agree": 2, "disagree": 0}, "on_each_pair's_order": {"agree": 1, "disagree": 0}}, "all methods": {"on_each_member's_sign": {"agree": 2, "disagree": 0}, "on_each_pair's_order": {"agree": 1, "disagree": 0}}, "HSE06-D3(BJ) against r²SCAN+rVV10": {"on_each_member's_sign": {"agree": 2, "disagree": 0}, "on_each_pair's_order": {"agree": 1, "disagree": 0}, "mean_difference": -0.12, "mean_absolute_difference_as_percent_of_the_mean_size": 13.3, "mean_absolute_difference_in_changes_between_members_as_percent_of_their_mean_size": 13.8}, "rev-vdW-DF2 against r²SCAN+rVV10": {"on_each_member's_sign": {"agree": 2, "disagree": 0}, "on_each_pair's_order": {"agree": 1, "disagree": 0}, "mean_difference": -0.13, "mean_absolute_difference_as_percent_of_the_mean_size": 14.4, "mean_absolute_difference_in_changes_between_members_as_percent_of_their_mean_size": 27.6}, "CCSD(T) on a cluster against r²SCAN+rVV10": {"on_each_member's_sign": {"agree": 2, "disagree": 0}, "on_each_pair's_order": {"agree": 1, "disagree": 0}, "mean_difference": -0.18, "mean_absolute_difference_as_percent_of_the_mean_size": 19.9, "mean_absolute_difference_in_changes_between_members_as_percent_of_their_mean_size": 27.6}, "RPBE against r²SCAN+rVV10": {"on_each_member's_sign": {"agree": 2, "disagree": 0}, "on_each_pair's_order": {"agree": 1, "disagree": 0}, "mean_difference": -0.48, "mean_absolute_difference_as_percent_of_the_mean_size": 53.0, "mean_absolute_difference_in_changes_between_members_as_percent_of_their_mean_size": 48.3}, "ωB97M-V on a cluster against r²SCAN+rVV10": {"on_each_member's_sign": {"agree": 2, "disagree": 0}, "on_each_pair's_order": {"agree": 1, "disagree": 0}, "mean_difference": -0.155, "mean_absolute_difference_as_percent_of_the_mean_size": 17.1, "mean_absolute_difference_in_changes_between_members_as_percent_of_their_mean_size": 37.9}}}, {"quantity": "the saddle's energy from the gas, in eV", "methods_and_checks": ["Plane-wave PAW DFT on slabs in VASP 6.6.1, with no zero-point terms. A learned potential proposed the structures, r²SCAN+rVV10 converged them, and any other method is a single point on those. Where 17 saddles from the same search were set against experiments, mostly for small molecules on silicon and metals, r²SCAN+rVV10's energy from the gas was off by 0.38 eV on average (70% of their mean size), and too low in 16. Against seven measured activation energies of eliminations from silanes, halodisilanes and germanes in the gas, r²SCAN+rVV10 with zero-point terms was off by 0.18 eV on average (8%), and missed our mark on the changes between like reactions (0.28 eV off, or about 100% of their mean size). On those molecules ωB97M-V (7%) and CCSD(T) (5%) met our marks. The highest step of one atom's removal didn't predict the measured activation energies of eight whole etches of Si and SiO₂, and missed our mark. Three of those, all by halogens or their atoms, had a stage for which no path to a stable product was found, and the other five were off by 0.8 eV on average (about 80%). These checks, and any counts of repeated searches, are from calculations in our DFT code, another code. The quickest 26 of 28 steps that were searched afresh in both codes had the same sort of outcome, though in one a search found only a part of the path. Their r²SCAN+rVV10 barriers and other energies differed by a mean 0.018 eV (under 2%), and by at most 0.05 eV but for two reaction energies (0.13 and 0.28 eV), whose searches probably found different products. The other 2 weren't compared. RPBE has no dispersion term, so can put a state that dispersion binds, as it does a large adsorbed molecule, far too high. The methods' agreement is therefore also counted without it. A value “on a cluster” is a hybrid's on the slab, corrected to the named method on a cluster that is cut from it, and so isn't independent of that hybrid's."], "members": [{"member": "0, (*O)₂SiF₂, bond to *O (a back bond)", "note": "Its own record lists a doubt.", "r²SCAN+rVV10": -0.75, "CCSD(T) on a cluster": -0.36, "HSE06-D3(BJ)": -0.51, "rev-vdW-DF2": -0.6, "RPBE": 0.33, "ωB97M-V on a cluster": -0.52}, {"member": "1, (*O)SiF₃, bond to *O (a back bond)", "note": "Its own record lists a doubt. Its saddle is very loose, or another motion's.", "r²SCAN+rVV10": -0.58, "CCSD(T) on a cluster": -0.18, "HSE06-D3(BJ)": -0.32, "rev-vdW-DF2": -0.42, "RPBE": 0.36, "ωB97M-V on a cluster": -0.33}], "agreement": {"margin": 0.03, "all methods but CCSD(T) on a cluster and RPBE and ωB97M-V on a cluster": {"on_each_member's_sign": {"agree": 2, "disagree": 0}, "on_each_pair's_order": {"agree": 1, "disagree": 0}}, "all methods": {"on_each_member's_sign": {"agree": 0, "disagree": 2}, "on_each_pair's_order": {"agree": 0, "disagree": 0, "too_close_to_tell": 1}}, "HSE06-D3(BJ) against r²SCAN+rVV10": {"on_each_member's_sign": {"agree": 2, "disagree": 0}, "on_each_pair's_order": {"agree": 1, "disagree": 0}, "mean_difference": 0.25, "mean_absolute_difference_as_percent_of_the_mean_size": 37.6, "mean_absolute_difference_in_changes_between_members_as_percent_of_their_mean_size": 11.8}, "rev-vdW-DF2 against r²SCAN+rVV10": {"on_each_member's_sign": {"agree": 2, "disagree": 0}, "on_each_pair's_order": {"agree": 1, "disagree": 0}, "mean_difference": 0.155, "mean_absolute_difference_as_percent_of_the_mean_size": 23.3, "mean_absolute_difference_in_changes_between_members_as_percent_of_their_mean_size": 5.9}, "CCSD(T) on a cluster against r²SCAN+rVV10": {"on_each_member's_sign": {"agree": 2, "disagree": 0}, "on_each_pair's_order": {"agree": 1, "disagree": 0}, "mean_difference": 0.395, "mean_absolute_difference_as_percent_of_the_mean_size": 59.4, "mean_absolute_difference_in_changes_between_members_as_percent_of_their_mean_size": 5.9}, "RPBE against r²SCAN+rVV10": {"on_each_member's_sign": {"agree": 0, "disagree": 2}, "on_each_pair's_order": {"agree": 0, "disagree": 0, "too_close_to_tell": 1}, "mean_difference": 1.01, "mean_absolute_difference_as_percent_of_the_mean_size": 151.9, "mean_absolute_difference_in_changes_between_members_as_percent_of_their_mean_size": 82.4}, "ωB97M-V on a cluster against r²SCAN+rVV10": {"on_each_member's_sign": {"agree": 2, "disagree": 0}, "on_each_pair's_order": {"agree": 1, "disagree": 0}, "mean_difference": 0.24, "mean_absolute_difference_as_percent_of_the_mean_size": 36.1, "mean_absolute_difference_in_changes_between_members_as_percent_of_their_mean_size": 11.8}}}, {"quantity": "the adsorption energy, in eV", "methods_and_checks": ["Plane-wave PAW DFT on slabs in VASP 6.6.1, with no zero-point terms. A learned potential proposed the structures, r²SCAN+rVV10 converged them, and any other method is a single point on those. Where 17 saddles from the same search were set against experiments, mostly for small molecules on silicon and metals, r²SCAN+rVV10's energy from the gas was off by 0.38 eV on average (70% of their mean size), and too low in 16. Against seven measured activation energies of eliminations from silanes, halodisilanes and germanes in the gas, r²SCAN+rVV10 with zero-point terms was off by 0.18 eV on average (8%), and missed our mark on the changes between like reactions (0.28 eV off, or about 100% of their mean size). On those molecules ωB97M-V (7%) and CCSD(T) (5%) met our marks. The highest step of one atom's removal didn't predict the measured activation energies of eight whole etches of Si and SiO₂, and missed our mark. Three of those, all by halogens or their atoms, had a stage for which no path to a stable product was found, and the other five were off by 0.8 eV on average (about 80%). These checks, and any counts of repeated searches, are from calculations in our DFT code, another code. The quickest 26 of 28 steps that were searched afresh in both codes had the same sort of outcome, though in one a search found only a part of the path. Their r²SCAN+rVV10 barriers and other energies differed by a mean 0.018 eV (under 2%), and by at most 0.05 eV but for two reaction energies (0.13 and 0.28 eV), whose searches probably found different products. The other 2 weren't compared. RPBE has no dispersion term, so can put a state that dispersion binds, as it does a large adsorbed molecule, far too high. The methods' agreement is therefore also counted without it. A value “on a cluster” is a hybrid's on the slab, corrected to the named method on a cluster that is cut from it, and so isn't independent of that hybrid's."], "members": [{"member": "0, (*O)₂SiF₂, bond to *O (a back bond)", "note": "Its own record lists a doubt.", "r²SCAN+rVV10": -1.15, "CCSD(T) on a cluster": -0.85, "HSE06-D3(BJ)": -0.93, "rev-vdW-DF2": -0.98, "RPBE": -0.02, "ωB97M-V on a cluster": -0.89}, {"member": "1, (*O)SiF₃, bond to *O (a back bond)", "note": "Its own record lists a doubt.", "r²SCAN+rVV10": -1.14, "CCSD(T) on a cluster": -0.8, "HSE06-D3(BJ)": -0.89, "rev-vdW-DF2": -0.9, "RPBE": -0.15, "ωB97M-V on a cluster": -0.88}], "agreement": {"margin": 0.03, "all methods but CCSD(T) on a cluster and RPBE and ωB97M-V on a cluster": {"on_each_member's_sign": {"agree": 2, "disagree": 0}, "on_each_pair's_order": {"agree": 0, "disagree": 0, "too_close_to_tell": 1}}, "all methods": {"on_each_member's_sign": {"agree": 1, "disagree": 0, "too_close_to_tell": 1}, "on_each_pair's_order": {"agree": 0, "disagree": 1}}, "HSE06-D3(BJ) against r²SCAN+rVV10": {"on_each_member's_sign": {"agree": 2, "disagree": 0}, "on_each_pair's_order": {"agree": 0, "disagree": 0, "too_close_to_tell": 1}, "mean_difference": 0.235, "mean_absolute_difference_as_percent_of_the_mean_size": 20.5, "mean_absolute_difference_in_changes_between_members_as_percent_of_their_mean_size": null}, "rev-vdW-DF2 against r²SCAN+rVV10": {"on_each_member's_sign": {"agree": 2, "disagree": 0}, "on_each_pair's_order": {"agree": 0, "disagree": 0, "too_close_to_tell": 1}, "mean_difference": 0.205, "mean_absolute_difference_as_percent_of_the_mean_size": 17.9, "mean_absolute_difference_in_changes_between_members_as_percent_of_their_mean_size": null}, "CCSD(T) on a cluster against r²SCAN+rVV10": {"on_each_member's_sign": {"agree": 2, "disagree": 0}, "on_each_pair's_order": {"agree": 0, "disagree": 0, "too_close_to_tell": 1}, "mean_difference": 0.32, "mean_absolute_difference_as_percent_of_the_mean_size": 27.9, "mean_absolute_difference_in_changes_between_members_as_percent_of_their_mean_size": null}, "RPBE against r²SCAN+rVV10": {"on_each_member's_sign": {"agree": 1, "disagree": 0, "too_close_to_tell": 1}, "on_each_pair's_order": {"agree": 0, "disagree": 0, "too_close_to_tell": 1}, "mean_difference": 1.06, "mean_absolute_difference_as_percent_of_the_mean_size": 92.6, "mean_absolute_difference_in_changes_between_members_as_percent_of_their_mean_size": null}, "ωB97M-V on a cluster against r²SCAN+rVV10": {"on_each_member's_sign": {"agree": 2, "disagree": 0}, "on_each_pair's_order": {"agree": 0, "disagree": 0, "too_close_to_tell": 1}, "mean_difference": 0.26, "mean_absolute_difference_as_percent_of_the_mean_size": 22.7, "mean_absolute_difference_in_changes_between_members_as_percent_of_their_mean_size": null}}}, {"quantity": "the reaction energy, in eV", "methods_and_checks": ["Plane-wave PAW DFT on slabs in VASP 6.6.1, with no zero-point terms. A learned potential proposed the structures, r²SCAN+rVV10 converged them, and any other method is a single point on those. Where 17 saddles from the same search were set against experiments, mostly for small molecules on silicon and metals, r²SCAN+rVV10's energy from the gas was off by 0.38 eV on average (70% of their mean size), and too low in 16. Against seven measured activation energies of eliminations from silanes, halodisilanes and germanes in the gas, r²SCAN+rVV10 with zero-point terms was off by 0.18 eV on average (8%), and missed our mark on the changes between like reactions (0.28 eV off, or about 100% of their mean size). On those molecules ωB97M-V (7%) and CCSD(T) (5%) met our marks. The highest step of one atom's removal didn't predict the measured activation energies of eight whole etches of Si and SiO₂, and missed our mark. Three of those, all by halogens or their atoms, had a stage for which no path to a stable product was found, and the other five were off by 0.8 eV on average (about 80%). These checks, and any counts of repeated searches, are from calculations in our DFT code, another code. The quickest 26 of 28 steps that were searched afresh in both codes had the same sort of outcome, though in one a search found only a part of the path. Their r²SCAN+rVV10 barriers and other energies differed by a mean 0.018 eV (under 2%), and by at most 0.05 eV but for two reaction energies (0.13 and 0.28 eV), whose searches probably found different products. The other 2 weren't compared. RPBE has no dispersion term, so can put a state that dispersion binds, as it does a large adsorbed molecule, far too high. The methods' agreement is therefore also counted without it. A value “on a cluster” is a hybrid's on the slab, corrected to the named method on a cluster that is cut from it, and so isn't independent of that hybrid's."], "members": [{"member": "0, (*O)₂SiF₂, bond to *O (a back bond)", "note": "Its own record lists a doubt.", "r²SCAN+rVV10": -0.39, "CCSD(T) on a cluster": -0.31, "HSE06-D3(BJ)": -0.3, "rev-vdW-DF2": -0.3, "RPBE": -0.1, "ωB97M-V on a cluster": -0.34}, {"member": "1, (*O)SiF₃, bond to *O (a back bond)", "note": "Its own record lists a doubt. It's to the lowest product found. The path's own is -0.20 eV in r²SCAN+rVV10.", "r²SCAN+rVV10": -0.26, "HSE06-D3(BJ)": -0.23, "rev-vdW-DF2": -0.3, "RPBE": -0.63}], "agreement": {"margin": 0.03, "all methods but CCSD(T) on a cluster and RPBE and ωB97M-V on a cluster": {"on_each_member's_sign": {"agree": 2, "disagree": 0}, "on_each_pair's_order": {"agree": 0, "disagree": 0, "too_close_to_tell": 1}}, "all methods": {"on_each_member's_sign": {"agree": 2, "disagree": 0}, "on_each_pair's_order": {"agree": 0, "disagree": 1}}, "HSE06-D3(BJ) against r²SCAN+rVV10": {"on_each_member's_sign": {"agree": 2, "disagree": 0}, "on_each_pair's_order": {"agree": 1, "disagree": 0}, "mean_difference": 0.06, "mean_absolute_difference_as_percent_of_the_mean_size": 18.5, "mean_absolute_difference_in_changes_between_members_as_percent_of_their_mean_size": 46.2}, "rev-vdW-DF2 against r²SCAN+rVV10": {"on_each_member's_sign": {"agree": 2, "disagree": 0}, "on_each_pair's_order": {"agree": 0, "disagree": 0, "too_close_to_tell": 1}, "mean_difference": 0.025, "mean_absolute_difference_as_percent_of_the_mean_size": 20.0, "mean_absolute_difference_in_changes_between_members_as_percent_of_their_mean_size": 100.0}, "RPBE against r²SCAN+rVV10": {"on_each_member's_sign": {"agree": 2, "disagree": 0}, "on_each_pair's_order": {"agree": 0, "disagree": 1}, "mean_difference": -0.04, "mean_absolute_difference_as_percent_of_the_mean_size": 101.5, "mean_absolute_difference_in_changes_between_members_as_percent_of_their_mean_size": 507.7}}}]}